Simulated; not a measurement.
{"formula": "Pu2OBr3", "space_group": "C2/m", "property": "relaxed structure and formation energy", "method": {"name": "r²SCAN+rVV10", "program": "dft", "known_error": "On compounds of Pa to Cm in our tests, with or without rVV10, it missed over 50 measured formation enthalpies by 0.07 to 0.08 eV per atom and 147 volumes by 2.2% on average."}, "notes": ["A learned potential took the relaxation's first steps, and DFT finished it. No distortion of lower symmetry was looked for, except any that an order of spins or orbitals brings, so the crystal may be unstable against one.", "The values with spin–orbit coupling rest on a further run, with no atom moved and the spins started along c. All the others leave it out. With Pa to Cm we haven't tested the coupling's effect on the formation energy against measurement, and it can differ much between functionals and between programs.", "The hull is built from a list of measured and predicted phases of these elements, in the same method. Most of those were relaxed by a learned potential and then loosely by DFT, which in a few left the potential's cell as it was.", "In our tests the cohesive energies of Th to Cm missed by up to 1 eV per atom.", "The density takes Pu's mass number as 244.", "A label such as Pu1 counts that element's sites, in the structure's order.", "Our list of phases has no other structure of this formula, so none was compared.", "A partly filled 5f shell has several states in r²SCAN, and a calculation can end in one that is up to 0.1 eV per atom above the lowest, with another gap and another ranking of the magnetic orders.", "The moments on plutonium are the spins alone, without the orbital moment, which opposes the spin and is usually as large or larger. The real moments on plutonium, and their order, may be quite different, or they may vanish. With five 5f electrons plutonium's real moment is about 1 μB at most, and with six it is zero, so a larger spin here doesn't mean a larger real moment.", "Plutonium has no stable isotope, so this crystal is radioactive.", "r²SCAN+rVV10 can choose the wrong magnetic order, or give one to a crystal that really has none."], "values": {"formation_energy_eV_per_atom": -2.36, "energy_above_hull_meV_per_atom": 11, "cohesive_energy_eV_per_atom": 4.81, "band_gap_eV": 0.32, "gap_is_direct": false, "least_direct_gap_eV": 0.34, "density_g_per_cm3": 7.9, "volume_Å3_per_atom": 26.07, "magnetic_order": "antiferromagnetic", "kind_of_order_is_decided_in_this_method": true, "net_moment_μB_per_formula_unit": 0.0, "formation_energy_with_spin_orbit_eV_per_atom": -2.307, "band_gap_with_spin_orbit_eV": 0.24, "dimensions_of_bonding": 3, "is_polar": false, "nearest_neighbours_Å": {"Pu–O": 2.33, "Pu–Br": 2.98}, "neighbours": {"Pu1": "2 O at 2.33 Å (80° apart) and 5 Br (2 at 2.99, 2 at 3.01 and 1 at 3.39 Å)", "Pu2": "2 O at 2.39 Å (114° apart) and 5 Br (2 at 2.98, 2 at 3.01 and 1 at 3.07 Å)", "O": "4 Pu (2 at 2.33 and 2 at 2.39 Å)", "Br1": "3 Pu (2 at 3.01 and 1 at 3.07 Å)", "Br2": "4 Pu (1 at 2.98, 2 at 3.01 and 1 at 3.39 Å)", "Br3": "3 Pu (1 at 2.98 and 2 at 2.99 Å)"}, "shortest_distances_of_other_pairs_Å": {"Pu–Pu": 3.57}, "lowest_mixture_of_other_formulas": [{"formula": "Pu4O3Br4", "space_group": "Pmm2", "share_of_atoms": 0.458, "formation_energy_eV_per_atom": -2.643, "structure_is_by_analogy": true}, {"formula": "Pu3Br7", "space_group": "P6_3mc", "share_of_atoms": 0.417, "formation_energy_eV_per_atom": -1.907, "structure_is_from": "Alexandria"}, {"formula": "PuOBr", "space_group": "P4/nmm", "share_of_atoms": 0.125, "formation_energy_eV_per_atom": -2.922, "structure_is_from": "the Materials Project"}], "energy_above_that_mixture_meV_per_atom": 11}, "structure": {"cell": {"a": 16.485, "b": 3.998, "c": 10.832, "beta": 118.77}, "sites": [["Pu", "4i", 0.0858, 0, 0.444], ["Pu", "4i", 0.3687, 0, 0.2144], ["O", "4i", 0.0744, 0, 0.6506], ["Br", "4i", 0.1598, 0, 0.0113], ["Br", "4i", 0.2674, 0, 0.3796], ["Br", "4i", 0.4494, 0, 0.7813]], "relaxed_in": "r²SCAN+rVV10", "before_relaxation": {"source": "a calculated one from the Alexandria database", "space_group": "C2/m", "cell": {"a": 18.086, "b": 4.009, "c": 11.455, "beta": 123.25}, "sites": [["Pu", "4i", 0.0783, 0, 0.4544], ["Pu", "4i", 0.3665, 0, 0.2172], ["O", "4i", 0.0729, 0, 0.6505], ["Br", "4i", 0.166, 0, 0.0058], ["Br", "4i", 0.279, 0, 0.3787], ["Br", "4i", 0.4604, 0, 0.7627]]}}, "notes_on_the_results": {"notes": ["Through its 2 O and 5 Br, Pu1 shares edges with 9 Pu, and a corner with 1 Pu. Through its 2 O and 5 Br, Pu2 shares edges with 8 Pu, and a corner with 1 Pu.", "The crystal's strongest bonds, judged by their lengths, formed layers before its relaxation, and now form a three-dimensional network. A bond that joins them, Pu–Br, has shortened from 4.17 to 3.39 Å.", "The formation energy is relative to distorted δ-Pu (not its usual form, antiferromagnetic in r²SCAN+rVV10, unlike the real metal), O₂ molecules and solid Br₂.", "The band gap is indirect, from a point near k = (1, 0.21, 0) to a point near k = (0, 0.29, 0.47). The least direct gap lies at a point near k = (0.02, 0.22, 0.41). r²SCAN puts the filled 5f levels of plutonium too high and the empty ones too low, so the real gap may be much wider than r²SCAN's, as it was by 1.5 to 2 eV in our tests of three dioxides. Here k is in the reciprocal axes of the conventional cell.", "Spin–orbit coupling changes the gap by at most a third, and on average narrows the direct gaps by under a third of the least one, so the bands are taken not to be inverted by it."]}, "run_times": {"relaxation_and_ground_state": ["The learned potential PET-OMat, first guess at the structure, which DFT may not use (12 atoms): 9 s on 4 vCPUs (Intel Xeon).", "r²SCAN+rVV10 single point, 15 runs (spin-polarised): from 2.2 min to 24 min (both of those: 12 atoms, 96 k-points, light settings) on 4 vCPUs, summing to 1.8 h.", "r²SCAN+rVV10 single point, 17 runs (spin-polarised): from 68 s to 18 min (both of those: 24 atoms, 48 k-points, light settings) on 16 vCPUs, summing to 84 min.", "r²SCAN+rVV10 single point, 3 runs (24 atoms, 48 k-points, spin-polarised, light settings): 15 s to 1.9 min each on one H100 GPU, summing to 3.9 min.", "r²SCAN+rVV10 relaxation, 4 runs (12 atoms, spin-polarised): from 5.5 min (120 k-points, 11 steps) to 9.4 min (288 k-points, 6 steps) on 16 vCPUs, summing to 28 min.", "r²SCAN+rVV10 single point, with its SCF unconverged, 2 runs (24 atoms, 48 k-points, spin-polarised, light settings): 27 to 29 s each on one H100 GPU.", "r²SCAN+rVV10 single point, with its SCF unconverged, 2 runs (24 atoms, 48 k-points, spin-polarised, light settings): 7.7 to 15 min each on 4 vCPUs (Intel Xeon 6975P-C).", "r²SCAN+rVV10 single point with band energies, 2 runs (12 atoms, spin-polarised): 3.8 min (54 k-points, bands at 16 k-points) and 7.3 min (144 k-points, bands at 133 k-points) on 4 vCPUs (Intel Xeon 6975P-C).", "r²SCAN+rVV10 single point with band energies (12 atoms, 144 k-points, bands at 39 k-points, spin-polarised): 20 s on one H100 GPU.", "r²SCAN+rVV10+SOC single point with band energies (12 atoms, 54 k-points, bands at 16 k-points): 30 min on 4 vCPUs (Intel Xeon 6975P-C).", "r²SCAN+rVV10+SOC single point with band energies (12 atoms, 54 k-points, with a search for the band edges over many further k-points): 83 s on one H100 GPU.", "Together these used 41 vCPU-hours and 6.5 min of an H100."]}}